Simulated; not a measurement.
{"formula": "V2MoO8", "space_group": "Cmm2", "property": "band gap under pressure", "method": {"name": "r²SCAN+rVV10, from cells of slightly less and more volume with the shape and atoms relaxed, at 0 K", "program": "dft", "known_error": "In our tests of r²SCAN on nine mostly stiff crystals without moments, the gap's dE/d ln V was on average 1.0 eV from the measured one and its dE/dP 7 meV per GPa, though a soft crystal's error per GPa can be many times that."}, "notes": ["The remaining notes are on the crystal's structure and ground state.", "A real form can lie above another if it is made at high pressure or temperature. DFT can also misrank two forms, as r²SCAN puts rutile above anatase, and hcp Co above bcc.", "The gap in r²SCAN+rVV10 is typically 20 to 30% too narrow, by our tests."], "caution": "Some of these results are doubtful; see the notes after them.", "structure": {"cell": {"a": 3.64, "b": 19.148, "c": 4.061}, "sites": [["V", "4e", 0, 0.1878, 0], ["Mo", "2a", 0, 0, 0.0236], ["O", "2a", 0, 0, 0.6059], ["O", "2b", 0, 0.5, 0.1215], ["O", "4e", 0, 0.0978, 0.0991], ["O", "4e", 0, 0.1869, 0.6099], ["O", "4e", 0, 0.291, 0.0839]], "relaxed_in": "r²SCAN+rVV10", "starting_structure": "a calculated one from the Materials Project"}, "values": {"gap_slope_with_pressure_meV_per_GPa": -57.9, "gap_slope_with_log_volume_eV": 4.31, "least_direct_gap_slope_with_log_volume_eV": 2.57, "hydrostatic_bulk_modulus_GPa": 74.5}, "ground_state": {"method": "r²SCAN+rVV10", "program": "dft", "energy_above_hull_meV_per_atom": 44, "band_gap_eV": 1.16, "magnetic_order": "none"}, "notes_on_the_results": {"notes": ["With 2% less and more volume (steps of 0.02 in ln V), and the shape and atoms relaxed, the pressure changes by +1.75 and −1.23 GPa, which is a bulk modulus of 74.5 GPa. Each 1% of volume changes a by 0.06%, b by 0.06% and c by 0.88%.", "The r²SCAN+rVV10 gap changes by −90 meV when squeezed and by +83 meV when stretched, so dE/d ln V is 4.31 eV and dE/dP is −57.9 meV per GPa.", "The least direct gap changes by −52 meV when squeezed and by +51 meV when stretched, so its dE/d ln V is 2.57 eV and its dE/dP is −34.5 meV per GPa.", "A small strain leads to a lower energy, so the structure may be unstable, and these results are for it with its symmetry kept.", "The remaining notes are on the crystal's structure and ground state.", "Another structure of this formula, one from the Materials Project in space group Cm, lies 17 meV per atom below the crystal."]}, "run_times": {"this_property": ["r²SCAN+rVV10 relaxation in a fixed cell, 8 runs (11 atoms, 320 k-points): from 19 s (3 steps) to 87 s (6 steps) on 16 vCPUs, summing to 7.0 min.", "r²SCAN+rVV10 single point with band energies, 3 runs (11 atoms): from 11 s (80 k-points, bands at 44 k-points) to 21 s (80 k-points, bands at 76 k-points) on 4 vCPUs (AMD EPYC), summing to 52 s.", "Together these used 1.9 vCPU-hours."]}}